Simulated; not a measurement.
{"formula": "ZrCu2Al2", "space_group": "P4/nmm", "property": "optical response and colour of a metal", "method": {"name": "r²SCAN", "program": "dft", "known_error": "In our tests on 21 metals, its reflectance near 633 nm missed the measured one by 4 percentage points in the median, but by 19 to 28 in copper, TiN and AuAl₂, and in an earlier test by 38 in VN."}, "notes": ["The spectrum is that of independent particles, without local fields or spin–orbit coupling. The free electrons' damping isn't calculated, but taken as 0.1 eV. The transitions between bands are smeared by 0.1 eV, and their lifetimes, which would smooth peaks and dips, are left out.", "A reflectance is a flat surface's at normal incidence, and the colour is that of its mirror reflection in daylight. They and ε are means over polarisations. The film is free-standing and has that mean ε, and the sunlight is AM1.5G. The sphere is far smaller than the wavelength, and a value for a range is a mean over photon energy. The dip is the lowest clear local minimum from 390 to 750 nm, and its place is only rough.", "r²SCAN puts the filled d bands of Cu too high, so any transitions from them begin too low, in a true metal by some tenths of an eV.", "The lowest plasmon is taken as the first energy at which ε₁ rises through zero with an ε₂ under 2, or under 5 if that zero is sharp. The strongest peak of energy loss can lie far higher. Over 8 eV ε₁ often grazes zero, so the plasmon can be many eV wide, and another zero could have counted. Its energy hasn't been tested against measurement."], "structure": {"origin_choice": 2, "cell": {"a": 3.938, "c": 10.01}, "sites": [["Zr", "2c", 0.25, 0.25, 0.2505], ["Cu", "2a", 0.75, 0.25, 0], ["Cu", "2c", 0.25, 0.25, 0.6384], ["Al", "2b", 0.75, 0.25, 0.5], ["Al", "2c", 0.25, 0.25, 0.8661]], "relaxed_in": "r²SCAN", "starting_structure": "a calculated one from the Alexandria database"}, "values": {"unscreened_plasma_energy_of_free_electrons_eV": 4.84, "least_unscreened_plasma_energy_over_polarisations_eV": 4.44, "polarisation_of_plasmon_and_onset": "across c", "lowest_plasmon_eV": 15.52, "interband_onset_eV": null, "reflectance_percent": {"450 nm": 45, "550 nm": 44, "633 nm": 45, "650 nm": 45}, "permittivity_at_633_nm": {"ε1": 3.0, "ε2": 14}, "dip_in_reflectance": {"wavelength_nm": 500, "reflectance_percent": 44}, "interband_ε2": {"0.5 eV": 50, "0.75 eV": 36, "1 eV": 26, "1.25 eV": 15, "1.5 eV": 14, "2 eV": 14, "3 eV": 15, "5 eV": 10}, "colour_CIELAB": {"L*": 73, "a*": 1, "b*": 0, "C*": 1}, "sunlight_absorbed_by_an_opaque_piece_percent": 45, "daylight_through_a_10_nm_film_percent": 30, "width_of_hyperbolic_range_eV": 0.0, "absorption_of_a_small_sphere_in_water_um2_per_um3": {"400 to 700 nm": 15, "700 to 1350 nm": 7.9}, "mean_interband_ε2_from_800_to_2500_nm": 27}, "ground_state": {"method": "r²SCAN", "program": "dft", "energy_above_hull_meV_per_atom": 78, "magnetic_order": "none"}, "notes_on_the_results": {"notes": ["The free electrons' plasma energy is 4.84 eV (5.0 across c and 4.4 along c). The plasmon is given for light polarised across c, where the crystal conducts best. That polarisation's ε₁ first rises through zero at 1.75 eV, but with an ε₂ of 13 that is too damped to count as a plasmon. The lowest zero that is sharp, or has little loss, is the plasmon at 15.52 eV.", "Up to 8 eV, the mean ε₂ of the transitions between bands has a local peak of 17 at 4.0 eV. For light polarised across c, the ε₂ of the transitions between bands is already over 1 at 0.3 eV, the lowest energy that is looked at, so no onset is given. A clear window, in which it stays under 1 just above the plasmon, is looked for only where the plasmon lies under 5 eV.", "At 633 nm, depending on the polarisation, it reflects 44% across c and 47% along c, a contrast of 3 points.", "The absorption of a small sphere of it in water has no strong, clear peak between 0.5 and 5 eV, but rises to 50 μm² per μm³ by 5 eV. The sphere's plasmon needs ε₁ near −3.5 and a small ε₂.", "From 1.45 eV to 1.75 eV, ε₁ is negative for one polarisation and positive for another, and that is the widest of several such stretches. But to count as hyperbolic it has to be larger in size than ε₂ in both, and no such range is 0.05 eV wide. Within that stretch it comes nearest at 1.60 eV, where ε is −2.1 + 14i across c and 2.4 + 16i along c."]}, "run_times": {"this_property": ["r²SCAN single point with independent-particle optics (10 atoms, 384 k-points, 192-point k-mesh for the optics, 116 bands, k·p interpolation between the k-points): 84 s on 4 vCPUs (Intel Xeon)."]}}